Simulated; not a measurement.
{"formula": "BiCu3S3", "space_group": "P2_12_12_1", "property": "the optical frequencies, with the atoms that move in each", "method": {"name": "lattice dynamics at Γ, starting from the crystal as relaxed in HSE06", "program": "our DFT code", "run_in": "HSE06", "as_run": ["Our DFT code calculated the vibrations at Γ by perturbation theory in HSE06, for the relaxed crystal. The force constants come from a coarser k-mesh than usual, and are corrected by the change that r²SCAN shows between the two."], "in_general": "The harmonic frequencies at the zone centre of the primitive cell are calculated in the ground state's own method and magnetic order, for a metal or an insulator. They leave out the longitudinal shift, anharmonicity and the rest of the zone, so they can't show that a crystal is stable. Against 15 or more crystals' measurements, r²SCAN's and HSE06's highest frequency was typically 2 or 3% off, more if soft. Our DFT code gives the force constants, or VASP the forces on displaced atoms, from which our own scripts take them. The scripts impose the crystal's symmetry and the acoustic sum rule, and find the modes."}, "notes": ["Our DFT code calculated the vibrations at Γ by perturbation theory in HSE06, for the relaxed crystal. The force constants come from a coarser k-mesh than usual, and are corrected by the change that r²SCAN shows between the two."], "structure": {"cell": {"a": 6.786, "b": 7.94, "c": 10.371}, "sites": [["Bi", "4a", 0.1279, 0.2071, 0.2611], ["Cu", "4a", 0.0232, 0.5629, 0.5407], ["Cu", "4a", 0.0781, 0.1877, 0.5979], ["Cu", "4a", 0.1455, 0.3536, 0.9051], ["S", "4a", 0.0803, 0.8133, 0.4293], ["S", "4a", 0.0923, 0.8305, 0.0615], ["S", "4a", 0.1102, 0.5569, 0.7529]], "relaxed_in": "HSE06", "starting_structure": "a measured one from the Crystallography Open Database"}, "values": {"lowest_optical_vibration_at_Γ_in_cm⁻¹": 22, "highest_vibration_at_Γ_without_the_longitudinal_shift_in_cm⁻¹": 340}, "notes_on_the_results": {"notes": ["Optical vibrations at Γ in cm⁻¹, each with the element that has the largest share of its kinetic energy: 22 (49% Bi), 28 (69% Cu), 31 (77% Cu), 39 (86% Cu), 40 (74% Cu), 45 (69% Bi), 48 (63% Cu), 48 (58% Bi), 50 (72% Bi), 50 (54% Bi), 50 (48% Cu), 54 (57% Cu), 59 (52% Cu), 59 (56% Cu), 60 (68% Cu), 60 (72% Cu), 60 (67% Cu), 62 (59% Cu), 64 (75% Cu), 67 (60% Bi), 69 (65% Cu), 71 (81% Cu), 71 (58% Cu), 73 (57% Cu), 75 (45% Bi), 77 (71% Cu), 83 (61% Cu), 85 (68% Cu), 87 (79% Cu), 88 (78% Cu), 98 (87% Cu), 100 (84% Cu), 104 (94% Cu), 105 (81% Cu), 106 (87% Cu), 118 (85% Cu), 120 (92% Cu), 125 (67% Cu), 125 (68% Cu), 125 (86% Cu), 140 (88% Cu), 144 (83% Cu), 150 (84% Cu), 152 (85% Cu), 155 (86% Cu), 214 (70% S), 221 (75% S), 229 (73% S), 232 (71% S), 235 (77% S), 235 (85% S), 240 (78% S), 242 (76% S), 243 (79% S), 245 (73% S), 249 (79% S), 252 (80% S), 261 (82% S), 264 (85% S), 265 (82% S), 280 (89% S), 280 (87% S), 281 (86% S), 282 (85% S), 289 (87% S), 289 (89% S), 295 (88% S), 296 (94% S), 300 (87% S), 302 (91% S), 309 (88% S), 310 (86% S), 313 (87% S), 314 (93% S), 314 (94% S), 324 (92% S), 329 (84% S), 334 (88% S), 334 (86% S), 335 (89% S), 340 (91% S). In a polar crystal these are the transverse frequencies.", "Each element's frequency in cm⁻¹, if one of its atoms moved in every primitive cell, all in step, with the other atoms held, as a root mean square over sites and directions: Bi 105, Cu 129 and S 263. The root mean square of all the frequencies at Γ, with the three acoustic ones as zero, is 196 cm⁻¹."]}, "run_times": {"this_calculation": ["Our DFT code, HSE06 DFPT Γ-point phonons with their ground state (28 atoms, 8 k-points): 16 min on 32 vCPUs (AMD EPYC).", "Our DFT code, r²SCAN DFPT Γ-point phonons with their ground state, 2 runs (28 atoms): 1.7 min (8 k-points) and 4.0 min (54 k-points) on 16 vCPUs (AMD EPYC).", "Together these used 10 vCPU-hours."]}}